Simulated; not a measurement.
{"formula": "Fe2GaAl", "space_group": "I4/mmm", "property": "relaxed structure and formation energy", "method": {"name": "r²SCAN", "program": "dft", "known_error": "On magnetic metals in our tests, it missed measured formation enthalpies by 0.08 eV per atom and volumes by 2% on average. Its competing phases and elements may have used any of our builds. Put on one zero, their energies agreed within 0.13 meV per atom in nine of ten, but about one magnetic run in fifty ended in another state."}, "notes": ["A learned potential took the relaxation's first steps, and DFT finished it. No distortion of lower symmetry was looked for, except any that an order of spins or orbitals brings, so the crystal may be unstable against one.", "The hull is built from a list of measured and predicted phases of these elements, in the same method. Most of those were relaxed by a learned potential and then loosely by DFT, which in a few left the potential's cell as it was.", "In our tests the cohesive energies of 22 transition metals missed by 0.4 eV per atom on average, and a compound carries its elements' errors in proportion.", "The states at the Fermi level are averaged over about 0.1 eV.", "The formation energy is relative to ferromagnetic bcc Fe, α-Ga and fcc Al.", "r²SCAN puts the magnetic metals Cr, Fe and Co too low in energy beside many of their compounds, so one that has been made can seem unstable, most of all where that element is among its competing phases. In our tests, the formation energies of CoSb, Co₂P, Zr₂Co, HfCo₂, FeGe, FeSi and Cr₃Si lay about 0.1 to 0.2 eV per atom above measured ones, but those of Pt's alloys with Cr or Fe (CrPt₃, FePt, FePt₃ and Fe₃Pt) lay about as far below.", "r²SCAN can give a metal moments that are too large, or that the real one lacks, and can choose the wrong order."], "caution": "Some of these results are doubtful; see the notes after them.", "values": {"formation_energy_eV_per_atom": -0.11, "energy_above_hull_meV_per_atom": 80, "cohesive_energy_eV_per_atom": 4.05, "band_gap_eV": 0.0, "states_at_fermi_level_per_eV_per_atom": 0.38, "unenhanced_sommerfeld_coefficient_mJ_per_K2_per_mol_of_atoms": 0.9, "density_g_per_cm3": 6.73, "volume_Å3_per_atom": 12.86, "magnetic_order": "antiferromagnetic", "kind_of_order_is_decided_in_this_method": true, "net_moment_μB_per_formula_unit": 0.0, "dimensions_of_bonding": 3, "is_polar": false, "nearest_neighbours_Å": {"Fe–Al": 2.57, "Fe–Ga": 2.57}, "neighbours": {"Fe": "4 Ga at 2.57 Å, 4 Al at 2.57 Å and 2 Fe at 2.66 Å", "Ga": "8 Fe at 2.57 Å and 2 Al at 2.66 Å", "Al": "8 Fe at 2.57 Å and 2 Ga at 2.66 Å"}, "lowest_mixture_of_other_formulas": [{"formula": "Fe2Al", "space_group": "P-3m1", "share_of_atoms": 0.429, "formation_energy_eV_per_atom": -0.227, "structure_is_from": "Alexandria"}, {"formula": "FeGa3", "space_group": "P4_2/mnm", "share_of_atoms": 0.286, "formation_energy_eV_per_atom": -0.103, "structure_is_from": "the Materials Project"}, {"formula": "Fe4GaAl3", "space_group": "Pmmm", "share_of_atoms": 0.286, "formation_energy_eV_per_atom": -0.222, "structure_is_from": "Alexandria"}], "energy_above_that_mixture_meV_per_atom": 80}, "structure": {"cell": {"a": 4.397, "c": 5.322}, "sites": [["Fe", "4d", 0, 0.5, 0.25], ["Ga", "2a", 0, 0, 0], ["Al", "2b", 0, 0, 0.5]], "relaxed_in": "r²SCAN", "before_relaxation": {"source": "a calculated one from the Alexandria database", "space_group": "Fm-3m", "cell": {"a": 5.763}, "sites": [["Fe", "8c", 0.25, 0.25, 0.25], ["Ga", "4a", 0, 0, 0], ["Al", "4b", 0.5, 0.5, 0.5]]}}, "notes_on_the_results": {"notes": ["In a separate calculation of its elastic constants at 0 K, a strain lowered the structure's energy, so it came out mechanically unstable. These values are for it undistorted.", "The crystal's relaxation began in space group Fm-3m with 4 atoms in the primitive cell, and didn't keep that symmetry.", "Another structure of this formula, one built by analogy with a form of Co₂GaAl, in space group P4/mmm, lies 6 meV per atom below the crystal. That structure has a formation energy of −0.115 eV per atom and 12.8 Å³ per atom, and is listed with 4 atoms in its primitive cell. On its own mesh of k-points, that structure's gap is zero in r²SCAN."]}, "run_times": {"relaxation_and_ground_state": ["The learned potential PET-OMat, first guess at the structure, which DFT may not use (4 atoms): 14 s on 4 vCPUs (AMD EPYC).", "r²SCAN single point, 16 runs: from 4 s (4 atoms, 1,024 k-points, light settings) to 17 s (8 atoms, 864 k-points, spin-polarised) on 4 vCPUs (AMD EPYC), summing to 2.1 min.", "r²SCAN relaxation (4 atoms, 9×9×9 k-mesh, spin-polarised, 6 steps): 9 s on 4 vCPUs (AMD EPYC).", "r²SCAN relaxation, 4 runs (spin-polarised): from 7 s (8 atoms, 360 k-points, 4 steps) to 13 s (8 atoms, 864 k-points, 5 steps) on 16 vCPUs (AMD EPYC), summing to 37 s.", "r²SCAN single point, 3 runs (8 atoms, 512 k-points, spin-polarised, light settings): 18 to 36 s each on 4 vCPUs (AMD EPYC), summing to 72 s.", "r²SCAN single point with band energies (8 atoms, 864 k-points, bands at 207 k-points, spin-polarised): 13 s on 16 vCPUs (AMD EPYC).", "Together these used 28 vCPU-minutes."]}}